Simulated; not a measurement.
{"formula": "BaMgF4", "space_group": "Cmc2_1", "property": "the electronic and static permittivities, Born charges and optical vibrations at Γ", "method": {"name": "the dielectric response, starting from the crystal as relaxed in r²SCAN", "program": "our DFT code", "run_in": "r²SCAN", "as_run": ["Our DFT code calculated the response to a field and the vibrations at Γ by perturbation theory in r²SCAN, for the relaxed crystal."], "by_quantity": ["birefringence: r²SCAN, of the electrons alone, at long wavelengths; in size", "refractive index: r²SCAN, of the electrons alone, at long wavelengths"], "in_general": "Perturbation theory gives the electronic permittivity and, except in most magnets, the Born charges. Where it can't take the ground state's functional, another stands in. Harmonic vibrations give the ions' part. Against measurements, r²SCAN's electronic permittivity was typically 5% off (HSE06's 2%), at worst 31% high or 66% low, and the top frequency 3%. Across 120 crystals, r²SCAN's static permittivity was typically 4% off below 20, and 21% above. Our DFT code gives the electrons' response and force constants. A repeat uses VASP. Our own scripts take slopes where runs give only forces or Berry phases, impose symmetry and sum rules, find the modes, and apply Gonze and Lee's formulas."}, "notes": ["Our DFT code calculated the response to a field and the vibrations at Γ by perturbation theory in r²SCAN, for the relaxed crystal."], "values": {"electronic_permittivity": 2.23, "static_permittivity": 10.6, "refractive_index": 1.492, "birefringence": 0.028, "lowest_optical_vibration_at_Γ_in_cm⁻¹": 55, "highest_vibration_at_Γ_without_the_longitudinal_shift_in_cm⁻¹": 515, "highest_vibration_at_Γ_with_the_longitudinal_shift_in_cm⁻¹": 569}, "structure": {"cell": {"a": 4.126, "b": 14.478, "c": 5.817}, "sites": [["Ba", "4a", 0, 0.1479, 0], ["Mg", "4a", 0, 0.4141, 0.0365], ["F", "4a", 0, 0.079, 0.5452], ["F", "4a", 0, 0.3039, 0.2337], ["F", "4a", 0, 0.333, 0.7719], ["F", "4a", 0, 0.4754, 0.3462]], "relaxed_in": "r²SCAN", "starting_structure": "a measured one from the Crystallography Open Database"}, "notes_on_the_results": {"notes": ["Electronic permittivity ε∞, with the ions held: 2.26 along a, 2.18 along b and 2.24 along c, with a mean of 2.23. Well below the gap and above the vibrations, the mean gives a refractive index of 1.492, and the birefringence is 0.028.", "Born charges in e, as means over directions: Ba +2.62 (principal values +2.33, +2.71 and +2.83), Mg +2.01, F1 −1.13 (principal values −1.28, −1.18 and −0.92), F2 −1.20 (principal values −1.40, −1.20 and −1.00), F3 −1.19 (principal values −1.30, −1.28 and −0.99), F4 −1.11. For a shift and a field along c they are +2.63, +2.07, −1.15, −1.18, −1.28 and −1.09.", "Static permittivity, with the ions free and the cell held: 8.03 along a, 15.4 along b and 8.29 along c, with a mean of 10.6. Of the 8.35 that the ions add to the mean, 3.21 comes from the vibration at 55 cm⁻¹ (kinetic energy 58% Ba and 38% F) and 0.79 from that at 158 cm⁻¹ (65% F and 26% Ba). The polar vibrations' mean frequency, weighted by what each adds and taken over inverse squares, is 80 cm⁻¹.", "Optical vibrations at Γ, without the longitudinal shift, run from 55 to 515 cm⁻¹, and number 33. The lowest one's kinetic energy is 58% Ba and 38% F, and the highest one's 66% F and 33% Mg. With the field that a long polar wave brings, the highest frequency in any direction is 569 cm⁻¹, and that vibration's kinetic energy is 50% Mg and 49% F."]}, "run_times": {"this_calculation": ["Our DFT code, r²SCAN DFPT Γ-point phonons, permittivity and Born charges with their ground state (12 atoms, 48 k-points): 98 s on 16 vCPUs (AMD EPYC)."]}}